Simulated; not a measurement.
{"formula": "K2Pb3Cl8", "space_group": "C2/m", "property": "Bader charges", "method": {"name": "r²SCAN+rVV10, with Bader's analysis of the density", "program": "our DFT code", "known_error": "In our tests on over 100 crystals, our DFT code's and VASP's mean charges of an element differed by 0.01 e in the median, and by about 0.3 e at most, in perchlorates, where our DFT code's match a calculation with all the electrons."}, "notes": ["A Bader charge is not an oxidation state: in a salt it's usually smaller, and in an alloy it also counts how the atoms share the space.", "Our own script averages the atoms' charges, and gives any maximum of the density on a bond between two like atoms of a non-metal or metalloid to those atoms.", "The values leave out spin–orbit coupling.", "The remaining notes are on the crystal's structure and ground state.", "Without spin–orbit coupling, the gap in r²SCAN+rVV10 of a halide of Tl or Pb is typically about 10% too narrow.", "With spin–orbit coupling a gap in r²SCAN+rVV10 is usually too narrow, so it needn't be nearer the real one than the gap without."], "values": {"mean_charges_e": {"K": 0.88, "Pb": 1.32, "Cl": -0.72}, "mean_basin_volumes_Å3": {"K": 21.8, "Pb": 24.3, "Cl": 35.9}}, "structure": {"cell": {"a": 15.239, "b": 8.548, "c": 7.221, "beta": 109.54}, "sites": [["K", "4i", 0.2686, 0, 0.8422], ["Pb", "2a", 0, 0, 0], ["Pb", "4h", 0, 0.2614, 0.5], ["Cl", "4i", 0.1125, 0, 0.4153], ["Cl", "4i", 0.3848, 0, 0.5604], ["Cl", "8j", 0.1164, 0.2295, 0.905]], "relaxed_in": "r²SCAN+rVV10", "starting_structure": "a calculated one from the Open Quantum Materials Database"}, "ground_state": {"method": "r²SCAN+rVV10", "program": "our DFT code", "energy_above_hull_meV_per_atom": 71, "magnetic_order": "none"}, "notes_on_the_results": {"notes": ["The basins leave out 9% of the cell, where the density is under 0.001 electrons per bohr³."]}, "run_times": {"this_property": ["Our DFT code, r²SCAN+rVV10 single point with Bader charges (13 atoms, 100 k-points): 16 s on 16 vCPUs (Intel Xeon)."]}}